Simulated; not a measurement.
{"material": "amorphous Ge₈Se₉₂", "family": "selector and phase-change alloys", "design": {"base": "Se", "second": "Ge", "second_percent": 8, "third": null, "third_percent": 0, "fourth": null, "fourth_percent": 0}, "nominal_atomic_percent": {"Ge": 8.0, "Se": 92.0}, "method": "One cell of this glass, which learned potentials quenched from the melt and DFT then relaxed. One cell's values scatter about the glass's. The melts were cooled under a load, which was chosen to bring six trial glasses near their measured densities. So fast a quench leaves more disorder than a real glass has, and the composition may really crystallise or unmix. VASP then calculated the cells in r²SCAN+rVV10 at one k-point, without spin. A cell counts as relaxed if no force is over 0.15 eV/Å. A learned potential proposes how the ions follow a strain or a field, and directions in which it slides are pinned. That can leave one cell's modulus a fifth too high. The moduli are Voigt's averages, an upper bound. Neighbours are counted within 0.4 Å of the sum of their covalent radii but not across four-membered rings, and their means are over the atoms. The mean bond length averages each kind of bond's median. The formation energy is from the elements' crystals and molecules, whose runs had their own cutoff and k-meshes, with no correction. The electrons' responses are plain r²SCAN's. The spectrum is of independent electrons on a finer mesh, with the empty bands raised by HSE06's shift. Tauc's line is fitted where α is 100,000 to 400,000 per cm. The index is at 1550 nm, from that spectrum alone. The index leaves out the defects' absorption, below the Tauc gap or under 0.25 eV in r²SCAN. A nearly gapless cell's index can be a fifth from the others'.", "check_against_measurements": {"summary": "Against measurements on chalcogenide films and glasses, this method's mean error, and its root-mean-square error in a change, were: density 3% low and 4% (32 cases, and 1 with no value); Young's modulus 14% low and 20% (32 cases); index 7% high and 11% (18 cases); dielectric constant κ 4% high and 24% (8 cases, and 2 with no value); Tauc gap 22% low and 29% (27 cases). Over amorphous materials of all sorts, they were 1% high and 2% for 50 bond lengths, and 1% high and 13% for 53 coordination numbers. Between like materials the Tauc gap did no better than predicting no change. There were too few cases to judge dielectric constant κ. No formation energy or thermal conductivity was compared.", "properties": {"density": {"bar": "met", "least_change_taken_as_resolved": "10%"}, "Young's modulus": {"bar": "missed, with an error in a change of 20%, against a bar of 13% and 44% for predicting no change", "least_change_taken_as_resolved": "22%"}, "refractive index": {"bar": "missed, with an error in a change of 11%, against a bar of 3.5% and 22% for predicting no change", "least_change_taken_as_resolved": "13%"}, "mean bond length": {"bar": "missed, with an error in a change of 2.7% among films, against a bar of 2% and 22% for predicting no change", "least_change_taken_as_resolved": "4%"}, "mean coordination number": {"bar": "missed, with an error in a change of 13% (15% among films), against a bar of 10% and 69% for predicting no change", "least_change_taken_as_resolved": "17%"}}, "failed": {"Tauc gap, between like materials": "an error in a change of 29%, against a bar of 9% and 24% for predicting no change"}}, "atoms_in_the_cell": {"Ge": 8, "Se": 92}, "density_g_per_cm3": 4.159, "youngs_modulus_gpa": 11.211, "mean_coordination": 2.16, "mean_bond_length_angstrom": 2.364, "formation_energy_ev_per_atom": 0.018, "static_dielectric_constant": 8.064, "refractive_index": 2.556, "tauc_gap_ev": 1.64, "bulk_modulus_gpa": 10.312, "shear_modulus_gpa": 4.251, "electronic_dielectric_constant": 6.56, "hse06_gap_between_levels_at_gamma_ev": 2.013, "failures": [], "structure_from_the_learned_potential": {"cubic_cell_side_angstrom": 14.621, "positions_angstrom": {"Ge": [[9.994, 2.513, 5.162], [0.139, 4.588, 2.583], [10.854, 0.938, 13.014], [11.013, 6.13, 12.807], [13.66, 7.74, 10.781], [2.282, 8.618, 10.0], [0.768, 7.907, 1.739], [1.12, 14.585, 13.05]], "Se": [[12.295, 7.548, 8.851], [7.292, 5.151, 0.42], [8.975, 2.576, 2.104], [9.732, 1.401, 9.817], [10.864, 10.796, 3.004], [4.836, 12.216, 9.118], [13.73, 1.779, 0.459], [3.04, 5.618, 4.211], [1.071, 11.611, 1.188], [2.34, 6.647, 0.483], [4.491, 0.735, 12.784], [3.657, 8.808, 11.92], [13.798, 13.523, 12.211], [1.188, 0.53, 0.728], [5.414, 6.398, 7.217], [4.638, 3.82, 3.962], [5.644, 2.662, 11.94], [12.294, 14.506, 5.865], [8.406, 3.254, 9.185], [4.184, 13.809, 5.389], [13.976, 11.636, 4.853], [9.871, 8.63, 0.315], [13.966, 13.355, 8.247], [3.171, 12.193, 0.315], [5.043, 4.709, 8.815], [7.074, 1.887, 3.54], [2.559, 12.362, 9.499], [1.519, 8.8, 3.849], [12.111, 8.22, 12.492], [11.116, 3.068, 14.106], [3.958, 3.026, 7.612], [3.204, 9.509, 8.006], [1.708, 6.387, 9.343], [4.427, 4.333, 12.984], [1.584, 2.021, 11.939], [11.803, 9.672, 1.099], [0.513, 9.627, 0.093], [8.009, 12.651, 5.45], [11.801, 5.82, 5.842], [7.964, 12.75, 1.701], [12.629, 12.284, 2.963], [10.02, 4.192, 3.407], [7.662, 2.846, 5.6], [13.188, 1.992, 6.323], [4.269, 9.284, 2.201], [7.196, 10.814, 6.655], [5.407, 7.398, 11.267], [8.54, 14.176, 7.155], [9.045, 9.503, 7.22], [6.072, 13.901, 13.606], [0.335, 9.729, 10.786], [6.508, 0.651, 7.668], [11.913, 11.078, 10.063], [3.359, 7.466, 6.785], [4.773, 11.451, 2.857], [6.856, 8.522, 9.816], [9.36, 12.629, 14.477], [11.0, 7.687, 4.59], [14.095, 9.324, 4.875], [9.623, 5.229, 9.519], [8.93, 5.882, 11.671], [1.57, 1.122, 9.711], [5.161, 4.238, 0.605], [1.705, 2.981, 8.347], [1.495, 13.117, 7.424], [9.826, 12.095, 9.447], [5.518, 7.894, 3.6], [8.878, 7.836, 5.524], [3.354, 2.096, 3.044], [8.575, 9.206, 11.264], [12.463, 4.281, 12.552], [12.793, 11.287, 7.931], [13.603, 6.442, 7.161], [13.478, 6.54, 2.074], [2.536, 12.706, 12.691], [10.804, 0.522, 4.099], [1.041, 4.598, 4.82], [7.545, 8.153, 2.403], [6.83, 7.451, 0.279], [6.554, 14.587, 1.255], [8.538, 11.55, 11.302], [0.452, 5.919, 11.302], [11.152, 14.115, 0.261], [13.473, 2.567, 2.622], [8.801, 0.626, 11.852], [12.565, 0.671, 11.348], [11.185, 2.866, 7.206], [2.549, 0.845, 4.848], [10.317, 6.312, 0.471], [1.781, 4.385, 0.857], [3.321, 11.752, 4.757], [5.782, 14.312, 9.671]]}}, "structure_relaxed_by_dft": {"cubic_cell_side_angstrom": 14.632, "positions_angstrom": {"Ge": [[10.022, 2.537, 5.109], [0.115, 4.54, 2.632], [10.927, 0.999, 12.905], [11.059, 6.206, 12.734], [13.646, 7.819, 10.77], [2.308, 8.64, 10.061], [0.828, 7.864, 1.812], [1.141, 14.542, 13.032]], "Se": [[12.28, 7.528, 8.847], [7.343, 5.145, 0.324], [8.98, 2.472, 2.08], [9.742, 1.377, 9.707], [10.843, 10.871, 2.933], [4.826, 12.345, 9.269], [13.794, 1.838, 0.355], [2.964, 5.562, 4.332], [1.009, 11.552, 1.188], [2.383, 6.581, 0.558], [4.601, 0.617, 12.791], [3.645, 8.818, 12.016], [13.818, 13.542, 12.133], [1.181, 0.508, 0.691], [5.444, 6.384, 7.232], [4.566, 3.752, 3.969], [5.703, 2.596, 11.966], [12.292, 14.538, 5.814], [8.396, 3.254, 9.163], [4.29, 13.794, 5.499], [13.929, 11.647, 4.847], [9.866, 8.629, 0.287], [13.95, 13.44, 8.219], [3.127, 12.174, 0.365], [5.047, 4.708, 8.835], [7.03, 1.911, 3.497], [2.523, 12.405, 9.576], [1.542, 8.838, 3.91], [12.073, 8.343, 12.448], [11.162, 3.156, 13.965], [3.889, 3.069, 7.597], [3.345, 9.51, 8.108], [1.74, 6.41, 9.415], [4.405, 4.216, 13.0], [1.694, 1.949, 11.923], [11.788, 9.733, 1.03], [0.579, 9.524, 0.108], [7.749, 12.53, 5.487], [11.872, 5.903, 5.768], [8.123, 12.863, 1.758], [12.669, 12.293, 2.912], [10.04, 4.139, 3.293], [7.684, 2.879, 5.534], [13.206, 2.012, 6.254], [4.248, 9.212, 2.268], [7.072, 10.705, 6.81], [5.37, 7.36, 11.351], [8.39, 14.141, 7.075], [8.996, 9.491, 7.313], [6.259, 13.884, 13.626], [0.328, 9.796, 10.714], [6.429, 0.712, 7.604], [11.836, 11.219, 10.105], [3.405, 7.496, 6.843], [4.789, 11.379, 2.938], [6.827, 8.444, 9.866], [9.444, 12.734, 14.49], [11.026, 7.851, 4.663], [14.091, 9.328, 4.899], [9.652, 5.211, 9.471], [8.971, 5.93, 11.604], [1.514, 1.148, 9.661], [5.223, 4.199, 0.579], [1.651, 3.049, 8.36], [1.456, 13.02, 7.461], [9.744, 12.208, 9.452], [5.535, 7.789, 3.614], [8.89, 7.837, 5.588], [3.244, 2.027, 3.133], [8.555, 9.224, 11.259], [12.516, 4.361, 12.408], [12.739, 11.382, 7.985], [13.643, 6.468, 7.166], [13.526, 6.532, 2.114], [2.55, 12.643, 12.735], [10.774, 0.525, 4.072], [0.953, 4.566, 4.911], [7.554, 8.092, 2.417], [6.834, 7.44, 0.271], [6.513, 14.562, 1.305], [8.44, 11.588, 11.28], [0.431, 6.011, 11.36], [11.235, 14.261, 0.199], [13.458, 2.505, 2.549], [8.862, 0.614, 11.778], [12.658, 0.731, 11.251], [11.207, 2.909, 7.15], [2.605, 0.776, 5.029], [10.397, 6.334, 0.408], [1.883, 4.321, 1.055], [3.442, 11.708, 4.905], [5.716, 14.488, 9.672]]}}, "run_times": ["melt and quench on a learned NEP in LAMMPS, and an anneal on PET-MAD-S 1.6, 6 runs (100 atoms): 702 to 1,463 s each on 4 vCPUs (AMD EPYC, Intel Xeon).", "r²SCAN+rVV10 relaxation in VASP, 6 runs (100 atoms): 547 to 2,781 s each on 16 vCPUs (AMD EPYC, Intel Xeon).", "r²SCAN response to a field in VASP, with no result, 2 runs: 156 to 4,173 s each on 16 vCPUs (AMD EPYC, Intel Xeon).", "r²SCAN+rVV10 elastic constants in VASP, 6 runs (100 atoms): 641 to 1,392 s each on 16 vCPUs (AMD EPYC, Intel Xeon).", "HSE06 levels in VASP, 4 runs (100 atoms): 151 to 530 s each on 16 vCPUs (AMD EPYC, Intel Xeon).", "r²SCAN optical spectrum in VASP, 4 runs (100 atoms): 411 to 711 s each on 16 vCPUs (Intel Xeon).", "r²SCAN response to a field in VASP, 2 runs (100 atoms): 1,929 to 1,934 s each on 16 vCPUs (AMD EPYC, Intel Xeon).", "r²SCAN+rVV10 force constants in VASP, 2 runs (100 atoms): 396 to 436 s each on 16 vCPUs (AMD EPYC, Intel Xeon)."]}